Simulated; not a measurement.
{"formula": "MgZnO2", "space_group": "Pmc2_1", "property": "core-level binding energy in X-ray photoemission", "of": {"line": "O 1s"}, "method": {"name": "HSE06 without the valence electrons' spin–orbit coupling, with a core electron taken out of one atom in a supercell of 64 atoms, and the valence electrons relaxed (ΔSCF)", "program": "dft", "known_error": "In our tests without moments, this calculation in HSE06 missed 25 measured lines of B to Ti by 0.45 eV on average, mostly on the low side."}, "notes": ["The hole leaves the supercell charged. The DFT code adds 0.67 eV for its periodic images, with the electrons' permittivity of 3.3 to 3.4 that it gives in r²SCAN.", "Counted from the valence band's top, an energy tells as much of that top as of the atom's charge, and a spectrum that is counted from the Fermi level would lie higher.", "The sites of O are numbered as the structure lists them, and a value without a site is the mean over its atoms.", "The energies are the calculation's own, with no measured line to set their scale. In the supercell, the DFT code's search for a lower state of the electrons was off. Satellites, vibrations and surfaces are left out.", "The remaining notes are on the crystal's structure and ground state.", "The gap in r²SCAN is typically 20 to 30% too narrow, by our tests."], "values": {"binding_energy_from_the_valence_band_top_eV": 526.74, "binding_energy_from_the_valence_band_top_by_site_eV": {"O1": 526.73, "O2": 526.75}, "counted_from": "the valence band's top"}, "structure": {"cell": {"a": 3.265, "b": 5.614, "c": 5.153}, "sites": [["Mg", "2a", 0, 0.1706, 0], ["Zn", "2b", 0.5, 0.3329, 0.5002], ["O", "2a", 0, 0.1638, 0.6163], ["O", "2b", 0.5, 0.3324, 0.1146]], "relaxed_in": "r²SCAN", "starting_structure": "an ordered model of a disordered alloy, made by putting other elements into a structure from the Materials Project or the Crystallography Open Database and relaxing it with the learned potential PET-OMat"}, "ground_state": {"method": "r²SCAN", "program": "dft", "energy_above_hull_meV_per_atom": 51, "magnetic_order": "none"}, "notes_on_the_results": {"notes": ["The same calculation in plain r²SCAN gives a mean of 528.35 eV. Part of that difference is the core's own, and alike in all of the element's crystals."]}, "run_times": {"this_property": ["HSE06 single point (8 atoms, 64 k-points): 12 s on 16 vCPUs (AMD EPYC).", "r²SCAN DFPT permittivity and Born charges with their ground state (8 atoms, 180 k-points, further k-points of its own for the field's response): 11 s on 16 vCPUs (AMD EPYC).", "pydefect, image-charge correction: 2 s on 4 vCPUs (Intel Xeon).", "HSE06 ΔSCF core-level binding energy from a ground state and a spin-polarised core-hole run, 2 runs (64 atoms, 8 k-points): 27 to 29 min each on 16 vCPUs (AMD EPYC).", "r²SCAN single point (8 atoms, 64 k-points): 7 s on 4 vCPUs (AMD EPYC).", "r²SCAN ΔSCF core-level binding energy from a ground state and a spin-polarised core-hole run, 2 runs (64 atoms, 8 k-points): 59 to 66 s each on 16 vCPUs (AMD EPYC).", "Together these used 16 vCPU-hours."]}}